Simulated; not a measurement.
{"formula": "AuAsO4", "space_group": "C2/c", "property": "Seebeck coefficient against doping and temperature", "of": {"carriers": "holes"}, "method": {"name": "Boltzmann equation at a constant relaxation time, on r²SCAN's bands with spin–orbit coupling", "program": "The DFT code and BoltzTraP2 26.3.1"}, "notes": ["BoltzTraP2 interpolated the bands from 169 k-points that symmetry leaves distinct, and misses further points near the edges by about 1 meV.", "Each mass is that of one parabolic band with as many holes and the same conductivity or Seebeck coefficient.", "The values without an axis are for grains of all orientations side by side. In so low a symmetry the axes are the conductivity's principal ones, which are found anew at each doping and temperature.", "While one sign of carrier conducts, the coefficient depends on how the relaxation time changes with energy, and not on its length. The second set of values has scattering in proportion to the density of states, which in doped crystals missed measurements by more, nearly always falling short, and sometimes had the wrong sign.", "Doping only moves the Fermi level in the static crystal's bands, which is crude at 10²¹ per cm³. Phonon drag and polarons are left out, and whether the crystal can be so doped or so heated isn't calculated.", "The remaining notes are on the crystal's structure and ground state.", "In our tests on compounds of Rh, Ir, Pd, Pt or Au with oxygen or a halogen, the gap in r²SCAN was typically 30 to 50% narrower than HSE06's, which may itself be too wide."], "caution": "Some of these results are doubtful; see the notes after them.", "values": {"net_doping_per_cm3": [1e+18, 1e+19, 1e+20, 1e+21], "seebeck_coefficient_microvolt_per_K": {"300 K": [713, 515, 323, 162], "600 K": [800, 601, 404, 208], "900 K": [827, 628, 430, 231]}, "seebeck_coefficient_with_scattering_by_density_of_states_microvolt_per_K": {"300 K": [604, 406, 214, 70], "600 K": [738, 540, 344, 167], "900 K": [796, 598, 401, 210]}, "seebeck_coefficient_by_axis_microvolt_per_K": {"best conducting": {"300 K": [685, 487, 294, 194], "600 K": [824, 625, 427, 228], "900 K": [839, 641, 442, 241]}, "second": {"300 K": [754, 556, 364, 128], "600 K": [767, 568, 370, 175], "900 K": [801, 603, 405, 206]}, "third": {"300 K": [679, 481, 290, 144], "600 K": [796, 598, 401, 213], "900 K": [844, 646, 448, 253]}}, "conductivity_over_relaxation_time_1e18_per_ohm_m_s": {"300 K": [0.0076, 0.076, 0.74, 6.3], "600 K": [0.0051, 0.051, 0.51, 4.7], "900 K": [0.0039, 0.039, 0.39, 3.6]}, "conductivity_over_relaxation_time_by_axis_1e18_per_ohm_m_s": {"best conducting": {"300 K": [0.012, 0.12, 1.1, 9.5], "600 K": [0.0084, 0.084, 0.84, 8.1], "900 K": [0.007, 0.07, 0.69, 6.7]}, "second": {"300 K": [0.0094, 0.094, 0.94, 8.3], "600 K": [0.006, 0.06, 0.59, 5.0], "900 K": [0.004, 0.04, 0.39, 3.5]}, "third": {"300 K": [0.0016, 0.016, 0.15, 1.1], "600 K": [0.00094, 0.0094, 0.092, 0.83], "900 K": [0.00074, 0.0074, 0.074, 0.7]}}, "fermi_level_below_the_valence_band_top_eV": {"300 K": [-0.14, -0.08, -0.02, 0.05], "600 K": [-0.36, -0.24, -0.12, 0.01], "900 K": [-0.6, -0.42, -0.24, -0.05]}, "conductivity_mass_in_electron_masses": {"300 K": [3.7, 3.7, 3.8, 4.5], "600 K": [5.5, 5.5, 5.6, 6.0], "900 K": [7.2, 7.2, 7.3, 7.7]}, "seebeck_mass_in_electron_masses": {"300 K": [5.5, 5.5, 5.7, 6.9], "600 K": [5.4, 5.4, 5.3, 5.1], "900 K": [4.4, 4.4, 4.4, 4.2]}, "highest_power_factor_over_relaxation_time_1e10_W_per_m_K2_s": {"300 K": 17, "600 K": 20, "900 K": 19}, "doping_at_that_power_factor_per_cm3": {"300 K": 1e+21, "600 K": 1e+21, "900 K": 1e+21}, "seebeck_coefficient_at_that_power_factor_microvolt_per_K": {"300 K": 162, "600 K": 208, "900 K": 231}, "gap_of_these_bands_eV": 2.38}, "structure": {"cell": {"a": 8.031, "b": 5.879, "c": 7.849, "beta": 96.33}, "sites": [["Au", "4c", 0.25, 0.25, 0], ["As", "4e", 0, 0.0658, 0.25], ["O", "8f", 0.0212, 0.2291, 0.0743], ["O", "8f", 0.1808, 0.0861, 0.7826]], "relaxed_in": "r²SCAN", "starting_structure": "a calculated one from the Materials Project"}, "ground_state": {"method": "r²SCAN", "program": "dft", "energy_above_hull_meV_per_atom": 0, "magnetic_order": "none"}, "notes_on_the_results": {"notes": ["The bands have a gap of 2.38 eV, against a gap of 2.37 eV without spin–orbit coupling.", "Within 0.3 eV of their top, the valence bands have maxima at the zone-boundary point k = (1, 0, 0) (one valley) and at the zone-boundary point k = (0.5, 0.5, −0.5) (2 valleys, 0.08 eV lower). Here k is in the reciprocal axes of the conventional cell. Valleys with a barrier of under 15 meV between them count as one.", "The highest power factor is sought among the dopings of 10¹⁷ to 10²¹ per cm³ that give the coefficient the carriers' own sign, and leave the Fermi level within 0.5 eV of the gap. At 300, 600 and 900 K it is still rising at one of those limits."], "on_the_method": {"known_error": "In our only tests with gaps over 1 eV in r²SCAN, on three oxides and TiCoSb, whose gaps reach 2.2 eV, it fell short of all 14 measured coefficients, typically by a third."}}, "run_times": {"this_property": ["r²SCAN+SOC single point with band energies, 3 runs (12 atoms, 48 k-points): from 9 s (bands at 12 k-points) to 26 s (bands at 125 k-points) on 16 vCPUs (AMD EPYC), summing to 50 s.", "BoltzTraP2, band interpolation and Boltzmann transport (12 atoms, 8 bands, 169 irreducible k-points): 6 s on 4 vCPUs (AMD EPYC).", "BoltzTraP2, band interpolation and search for valleys (12 atoms, 8 bands, 169 irreducible k-points): 3 s on 4 vCPUs (AMD EPYC).", "Together these used 14 vCPU-minutes."]}}